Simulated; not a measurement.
{"formula": "CsNpRuS3", "space_group": "P2_1/m", "property": "band gap", "method": {"name": "HSE06, without phonons or spin–orbit coupling", "program": "dft", "known_error": "In our tests HSE06 left no gap in two magnets that are measured to have one of about 1 eV or more."}, "notes": ["The calculation keeps the crystal's symmetry, so it could miss a gap that needs orbitals or charges to order, or atoms to pair.", "Spin–orbit coupling, which is left out, can open a gap in a partly filled 4d or 5d shell.", "The remaining notes are on the crystal's structure and ground state.", "A partly filled 5f shell has several states in r²SCAN, and a calculation can end in one that is up to 0.1 eV per atom above the lowest, with another gap and another ranking of the magnetic orders.", "The ground state's moments on neptunium are the spins alone, without the orbital moments that spin–orbit coupling brings. The real moments on neptunium, and their order, may be quite different, or they may vanish.", "r²SCAN puts the filled 5f levels of neptunium too high and the empty ones too low, which can close a gap.", "r²SCAN+rVV10 can give a metal moments that are too large, or that the real one lacks, and can choose the wrong order."], "structure": {"cell": {"a": 9.405, "b": 3.977, "c": 9.527, "beta": 110.93}, "sites": [["Cs", "2e", 0.2017, 0.25, 0.2379], ["Np", "2e", 0.6723, 0.25, 0.1547], ["Ru", "2e", 0.0789, 0.25, 0.5893], ["S", "2e", 0.1326, 0.25, 0.8514], ["S", "2e", 0.5371, 0.25, 0.8482], ["S", "2e", 0.8202, 0.25, 0.4597]], "relaxed_in": "r²SCAN+rVV10", "starting_structure": "a calculated one from the Alexandria database"}, "values": {"band_gap_eV": 0.0}, "ground_state": {"method": "r²SCAN+rVV10", "program": "dft", "energy_above_hull_meV_per_atom": 125, "band_gap_eV": 0.0, "band_gap_with_spin_orbit_eV": 0.0, "magnetic_order": "antiferromagnetic"}, "run_times": {"this_property": ["HSE06 single point with band energies, with its SCF unconverged, 2 runs (24 atoms, 18 k-points, bands at 8 k-points, spin-polarised): 4.8 to 6.0 min each on 32 vCPUs (Intel Xeon).", "PBEsol+U single point, 7 runs (24 atoms, 6 k-points, spin-polarised): 74 s to 13 min each on 4 vCPUs (Intel Xeon), summing to 39 min.", "PBEsol+U single point (24 atoms, 6 k-points, spin-polarised): 2.8 min on 16 vCPUs (Intel Xeon).", "PBEsol+U search for the lowest filling of the orbitals (24 atoms, 6 k-points, spin-polarised, light settings): 8.9 min on 4 vCPUs (Intel Xeon).", "HSE06 single point with band energies (24 atoms, 18 k-points, bands at 8 k-points, spin-polarised): 28 min on 32 vCPUs (Intel Xeon).", "Together these used 25 vCPU-hours."]}}